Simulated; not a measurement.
{"formula": "P2O3", "space_group": "P2_1", "property": "electric field gradients and quadrupole couplings", "method": {"name": "r²SCAN+rVV10", "program": "dft", "known_error": "In our tests on 74 crystals, 83 quadrupole couplings of various elements lay typically 10% from the measured ones, and within 25% four times in five, though small ones can be far off."}, "notes": ["The gradients are for atoms at rest. Vzz is the tensor's principal value of largest size. A coupling is the size of eQVzz/h, for the isotope's tabulated quadrupole moment Q (Stone, IAEA, INDC(NDS)-0833, 2021). A site's number counts its element's sites in the structure's order.", "The remaining notes are on the crystal's structure and ground state.", "The gap in r²SCAN+rVV10 is typically 20 to 30% too narrow, by our tests."], "caution": "The crystal's structure or ground state is in some doubt; see the notes after the results.", "structure": {"cell": {"a": 7.962, "b": 4.416, "c": 8.155, "beta": 102.82}, "sites": [["P", "2a", 0.0899, 0, 0.1129], ["P", "2a", 0.1214, 0.5478, 0.5689], ["P", "2a", 0.3793, 0.9051, 0.9291], ["P", "2a", 0.4102, 0.432, 0.387], ["O", "2a", 0.0496, 0.8916, 0.556], ["O", "2a", 0.038, 0.2123, 0.9405], ["O", "2a", 0.2367, 0.5827, 0.4232], ["O", "2a", 0.2687, 0.866, 0.0782], ["O", "2a", 0.442, 0.2538, 0.9586], ["O", "2a", 0.4538, 0.2072, 0.5547]], "relaxed_in": "r²SCAN+rVV10", "starting_structure": "a guess, made by putting other elements into another crystal's structure, and relaxing or resizing it with learned potentials"}, "values": {"sites": {"P1": {"Vzz_1e21_V_per_m2": -15.9, "asymmetry": 0.03}, "P2": {"Vzz_1e21_V_per_m2": -15.6, "asymmetry": 0.03}, "P3": {"Vzz_1e21_V_per_m2": -15.3, "asymmetry": 0.06}, "P4": {"Vzz_1e21_V_per_m2": -15.9, "asymmetry": 0.01}, "O1": {"Vzz_1e21_V_per_m2": 12.7, "asymmetry": 0.38, "Vzz_axis": "at 25° to its shortest bond (to P)", "isotope": "17O", "quadrupole_coupling_size_MHz": 7.84, "highest_NQR_line_MHz": 2.29}, "O2": {"Vzz_1e21_V_per_m2": 12.5, "asymmetry": 0.27, "Vzz_axis": "at 24° to its shortest bond (to P)", "isotope": "17O", "quadrupole_coupling_size_MHz": 7.71, "highest_NQR_line_MHz": 2.28}, "O3": {"Vzz_1e21_V_per_m2": 12.6, "asymmetry": 0.33, "Vzz_axis": "at 23° to its shortest bond (to P)", "isotope": "17O", "quadrupole_coupling_size_MHz": 7.81, "highest_NQR_line_MHz": 2.3}, "O4": {"Vzz_1e21_V_per_m2": 13.0, "asymmetry": 0.39, "Vzz_axis": "at 23° to its shortest bond (to P)", "isotope": "17O", "quadrupole_coupling_size_MHz": 8.02, "highest_NQR_line_MHz": 2.34}, "O5": {"Vzz_1e21_V_per_m2": 12.8, "asymmetry": 0.42, "Vzz_axis": "at 27° to its shortest bond (to P)", "isotope": "17O", "quadrupole_coupling_size_MHz": 7.94, "highest_NQR_line_MHz": 2.31}, "O6": {"Vzz_1e21_V_per_m2": 12.5, "asymmetry": 0.26, "Vzz_axis": "at 25° to its shortest bond (to P)", "isotope": "17O", "quadrupole_coupling_size_MHz": 7.74, "highest_NQR_line_MHz": 2.29}}}, "ground_state": {"method": "r²SCAN+rVV10", "program": "dft", "energy_above_hull_meV_per_atom": 165, "magnetic_order": "none"}, "notes_on_the_results": {"notes": ["By Löwdin's projections, O1's p orbital along the axis of Vzz holds 1.44 electrons, and the two across it 1.79 each on average; O4's p orbital along the axis of Vzz holds 1.44 electrons, and the two across it 1.80 each on average; O5's p orbital along the axis of Vzz holds 1.44 electrons, and the two across it 1.79 each on average. These counts move charge from anions to cations, so they compare only between sites with like neighbours, and to about 0.03 electron. In our tests such counts followed large changes of a gradient, but not always those of about 10%.", "The remaining notes are on the crystal's structure and ground state.", "The crystal's relaxation moved far from the starting structure."]}, "run_times": {"this_property": ["r²SCAN+rVV10 single point with electric field gradients (20 atoms, 144 k-points): 14 s on 16 vCPUs (AMD EPYC).", "r²SCAN+rVV10 single point (20 atoms, 144 k-points): 17 s on 16 vCPUs (AMD EPYC).", "Together these used 8.3 vCPU-minutes."]}}